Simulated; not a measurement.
{"formula": "BaLaCuSe2S", "space_group": "Cmcm", "property": "spin–orbit splittings at the band edges", "method": {"name": "r²SCAN with spin–orbit coupling", "program": "dft", "known_error": "In our tests on 11 semiconductors with no atom heavier than tellurium, r²SCAN's split-off energies were typically 5% under the measured ones (in Carrier and Wei, arXiv:cond-mat/0403409), while its gaps are usually too narrow, and its spin splittings have had only one test against measurement (Sakano et al., arXiv:1205.3005)."}, "notes": ["The bands, and so the gap, were made self-consistent with spin–orbit coupling, with no atom moved.", "The crystal has an inversion, which with time reversal keeps every level twofold, so no band's spins are split.", "Coordinates of k are in the reciprocal axes of the conventional cell.", "The remaining notes are on the crystal's structure and ground state.", "r²SCAN+rVV10 puts Cu's and Ag's filled d levels too high, so such a compound's gap is typically 0.6 to 1.1 eV too narrow, and can close."], "values": {"r²SCAN_gap_without_the_coupling_eV": 1.4, "r²SCAN_gap_with_the_coupling_eV": 1.38, "valence_top_at": "Γ", "conduction_bottom_at": "zone-boundary point k = (0, 1, 0)", "valence_split_off_energy_eV": 0.086, "valence_spin_splitting_meV": 0, "valence_spin_splitting_coefficient_α_eV_Å": 0, "conduction_spin_splitting_meV": 0, "conduction_spin_splitting_coefficient_α_eV_Å": 0}, "structure": {"cell": {"a": 4.225, "b": 13.765, "c": 10.831}, "sites": [["Ba", "4c", 0, 0.2652, 0.25], ["La", "4a", 0, 0, 0], ["Cu", "4c", 0, 0.5321, 0.25], ["Se", "8f", 0, 0.3573, 0.5712], ["S", "4c", 0, 0.9379, 0.25]], "relaxed_in": "r²SCAN+rVV10", "starting_structure": "a calculated one from the Open Quantum Materials Database"}, "ground_state": {"method": "r²SCAN+rVV10", "program": "dft", "energy_above_hull_meV_per_atom": 2, "magnetic_order": "none"}, "notes_on_the_results": {"notes": ["Without the coupling, the valence edge at Γ has three levels within 105 meV. With it, the second pair of levels there lies 50 meV lower than the first, and the third 144 meV lower. That fits one threefold level which the crystal field has split, with a split-off energy of 86 meV, though the levels' orbitals weren't examined.", "Without the coupling, the conduction edge isn't a threefold level that lies clear of the other bands, so it gets no split-off energy."]}, "run_times": {"this_property": ["r²SCAN single point, 2 runs (12 atoms): 15 s (48 k-points) and 35 s (144 k-points) on 4 vCPUs (AMD EPYC).", "r²SCAN single point with band energies, 2 runs (12 atoms, 48 k-points): 10 s (bands at 8 k-points) and 23 s (bands at 52 k-points) on 4 vCPUs (AMD EPYC).", "r²SCAN+SOC single point with band energies (12 atoms, 48 k-points, with a search for the band edges over many further k-points): 45 s on 16 vCPUs (AMD EPYC).", "Together these used 18 vCPU-minutes."]}}